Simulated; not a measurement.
{"title": "HCl splitting its H–Cl bond, from starts over GaCl and As, on bare In₀.₅Ga₀.₅As(110) (after 1 HCl)", "sort": "a cation's further halogenation", "process": "chemical etching, by neutral molecules or atoms in a vacuum, with no ions, light or solvent", "equation": "*GaCl + HCl(g) → *GaCl–Cl + H (on 1 As), where Cl63 is shared with In53", "notation": "A star marks an atom that is bound to the rest of the solid, a dot a dangling bond, and (g) one molecule or atom in the gas. A cation is written with every halogen that touches it, shared ones included, and without its other anions, so that isn't its valence.", "surface": "bare In₀.₅Ga₀.₅As(110). The surface had already been through *Ga + *As + HCl(g) → *Ga–Cl + *As–H. Each earlier step gave the lowest such product that a search found, whatever its barrier.", "molecules": ["HCl, hydrogen chloride"], "series": [{"series": "A molecule parts over two of the surface's atoms (the etchant: HCl; the proton's relay: none; the earlier steps: 1 × HCl on one cation; the atoms to which its halves are drawn: a cation and As)", "what_changes": "the surface and its site", "here": "bare In₀.₅Ga₀.₅As(110); Ga and As"}, {"series": "A molecule parts over two of the surface's atoms (the etchant: HCl; the proton's relay: none; the surface: bare In₀.₅Ga₀.₅As(110); the atoms to which its halves are drawn: Ga and As; the earlier steps' gas: HCl)", "what_changes": "the number of earlier steps on that atom", "here": "1"}, {"series": "A molecule parts over two of the surface's atoms (the etchant: HX; the proton's relay: none; the surface: bare In₀.₅Ga₀.₅As(110); the earlier steps: 1 × HX on one Ga; the atoms to which its halves are drawn: Ga and As)", "what_changes": "the halogen X", "here": "Cl"}], "method": {"slab": "The slab was cut from the bulk crystal, with 5 atomic layers and a bare, relaxed back. The lowest 2 are held. For this record DFT relaxed all but the 24 held atoms of the slab's 62 (Ga₁₅In₁₅As₃₀HCl), in a periodic cell of 10.16 by 14.35 Å at 90° (1.46 nm²) that is 25 Å high. The cell's sides and the held atoms' places were set beforehand, with our DFT code, another plane-wave PAW code.", "dft": "Plane-wave PAW DFT in VASP 6.6.1, with a cutoff of 500 eV, a 2×2 mesh of k-points shifted from Γ by 0.5 and 0.5 of a step, Gaussian smearing of 0.01 eV and a dipole correction. Each gas is one molecule in a box, at the same cutoff. The PAW datasets are VASP's As_GW, As_d, Cl_h, Ga_d, H_GW and In_d, whose projectors are applied in real space on slabs. Of an element's two, the one with the d shell as valence is for its atoms in the bonds that the search named, those that leave, those bound to N, O or F before the step, and a gas's. Structures were converged on r²SCAN+rVV10's own forces, to 0.045 eV/Å unless a doubt says otherwise, by our optimiser, in which a learned potential only chooses the next point. Each energy is then a single point from a fresh start, with its total moment held at a whole number. Where a closed shell on a slab had orbitals that polarise easily, or a narrow gap, a start with opposed moments was tried too, and a triplet if that won, if the gap was narrow or, in r²SCAN+rVV10, if one atom had filled and empty levels close together. A molecule with a small gap was tried at other total moments. Other methods began from r²SCAN+rVV10's moments, and on a slab kept an open shell's total. The lowest state is given, and that search can miss a lower one. The values in HSE06-D3(BJ), rev-vdW-DF2 and RPBE are such single points on r²SCAN+rVV10's structures, and not those methods' own minima or saddles. RPBE has no dispersion term, so can put a state that dispersion binds, as it does a large adsorbed molecule, far too high. The values on a finer k-mesh are single points on the same structures. Short launches in RPBE start each run, seed its spins, and print the charges of r²SCAN+rVV10's orbitals, which they then hold still. Their energies and forces, of which VASP can warn, aren't used. HSE06's exact exchange is on VASP's coarser grid (PRECFOCK = Fast), which by an estimate puts about 1% of such cases off by 0.02 to 0.05 eV, or over 10% of a small value.", "search": "Paths were searched with the potential PET-MAD (PET-MAD-S 1.6, learned from r²SCAN without spin), with D3(BJ) added. From 4 choices of reacting atoms it relaxed 109 poses with the bonds half made, tried to climb from 17 of them to saddles, and drove the bonds from 10 other starts, and found 10 paths, repeats included. The choices were of these sorts: over two bonded atoms; over two atoms that aren't bonded. 5 of the lowest paths were then tried in DFT. The record gives one that runs downhill from the gas if there is one, and otherwise the lowest, preferring those without side reactions. Each saddle has a negative curvature in DFT, and was followed down on both sides. A lower path, or another reaction altogether, may exist. Any barrier between the gas and the path's start wasn't searched for in DFT. Beside those counts, a second search from 32 new starts, with another learned potential, offered DFT two further paths.", "zero_point_terms": "They are harmonic, from the vibrations of 12 atoms at and around the reacting bonds, with all the others held. DFT's are from central differences of 0.03 Å, which soften the turning of an X–H, so that a free H₂'s or HF's reads up to about 200i cm⁻¹. "}, "known_errors": ["This sort of step hasn't been checked against measurements. Where 17 saddles from the same search were set against experiments, mostly for small molecules on silicon and metals, r²SCAN+rVV10's energy from the gas was off by 0.38 eV on average (70% of their mean size), and too low in 16. These checks, and any counts of repeated searches, are from calculations in our DFT code, another code. The quickest 26 of 28 steps that were searched afresh in both codes had the same sort of outcome, though in one a search found only a part of the path. Their r²SCAN+rVV10 barriers and other energies differed by a mean 0.018 eV (under 2%), and by at most 0.05 eV but for two reaction energies (0.13 and 0.28 eV), whose searches probably found different products. The other 2 weren't compared.", "In a random 44 steps with a whole barrier, a harder search from another seed moved that by a mean 0.04 eV (3%), and lowered no highest saddle by over 0.05 eV, but in two it found only a barrier 0.3 or 0.5 eV (5 or 48%) higher. Of eight with a partial or stray path, it lowered one by 1.05 eV (75% of those barriers' mean). Of 11 with no barrier, it gave a saddle in one. ", "Energies are electronic ones, extrapolated to no smearing, with no zero-point, thermal or entropy terms and no spin–orbit coupling. They hold for this slab and coverage, and the slab's size wasn't varied for this case.", "A surface that earlier steps prepared may not be in its lowest form. "], "doubts": ["The alloy is modelled as ordered, with alternate cube planes of In and Ga, so that the two alternate along the face's chains.", "Some of these results are doubtful; see the notes after them."], "reacting_bonds": {"mechanism_searched": "The molecule's Cl goes to Ga. Its H is drawn towards As, but may end elsewhere.", "site_and_mechanism": "over two atoms that aren't bonded", "bonds_to_form": ["Ga55–Cl63"], "bonds_to_break": ["Cl63–H64"], "pairs_that_the_search_drew_together": ["As60–H64"]}, "outcome": "Two saddles were found on the path. On its path the gas has already split at other atoms by intermediate 1, at -0.93 eV in r²SCAN+rVV10, and the way on to the named cation is uphill.", "values": [{"quantity": "barrier", "definition": "The energy of saddle 2 less that of intermediate 1. It's the path's largest rise from a minimum to a later saddle.", "eV": {"r²SCAN+rVV10": 0.52, "HSE06-D3(BJ)": 0.56, "rev-vdW-DF2": 0.45, "RPBE": 0.55, "r²SCAN+rVV10 on a finer k-mesh": 0.52}, "agreement": "The slab's 3 methods with dispersion span 0.11 eV, or 21% of r²SCAN+rVV10's value.", "zero_point_term_to_add_eV": {"r²SCAN+rVV10": -0.01}}, {"quantity": "saddle's energy from the gas", "definition": "The energy of saddle 2 less that of the reactants apart. It's negative where the saddle lies below the gas's level.", "eV": {"r²SCAN+rVV10": -0.41, "HSE06-D3(BJ)": -0.38, "rev-vdW-DF2": -0.35, "RPBE": 0.22, "r²SCAN+rVV10 on a finer k-mesh": -0.41}, "agreement": "The slab's 3 methods with dispersion agree on the sign, and span 0.06 eV, or 15% of r²SCAN+rVV10's value. RPBE, without dispersion, has the opposite sign to r²SCAN+rVV10.", "zero_point_term_to_add_eV": {"r²SCAN+rVV10": 0.03}}, {"quantity": "reverse barrier", "definition": "The energy of saddle 1 less that of intermediate 1. It's the largest such rise on the way back from the path's end.", "eV": {"r²SCAN+rVV10": 0.45, "HSE06-D3(BJ)": 0.51, "rev-vdW-DF2": 0.4, "RPBE": 0.44, "r²SCAN+rVV10 on a finer k-mesh": 0.45}, "agreement": "The slab's 3 methods with dispersion span 0.11 eV, or 24% of r²SCAN+rVV10's value.", "zero_point_term_to_add_eV": {"r²SCAN+rVV10": -0.09}}, {"quantity": "adsorption energy", "definition": "The energy of the adsorbed complex less that of the reactants apart. It's negative where the gas binds, before it reacts. Only places near the reacting sites were searched.", "eV": {"r²SCAN+rVV10": -0.81, "HSE06-D3(BJ)": -0.79, "rev-vdW-DF2": -0.7, "RPBE": -0.23, "r²SCAN+rVV10 on a finer k-mesh": -0.81}, "agreement": "The slab's 3 methods with dispersion agree on the sign, and span 0.11 eV, or 14% of r²SCAN+rVV10's value. RPBE, without dispersion, has the same sign as r²SCAN+rVV10.", "zero_point_term_to_add_eV": {"r²SCAN+rVV10": 0.02}}, {"quantity": "reaction energy", "definition": "The energy of the path's end less that of the reactants apart. It's negative where the step releases energy. The product is the minimum in which this path ends, and may not be the lowest.", "eV": {"r²SCAN+rVV10": -0.41, "HSE06-D3(BJ)": -0.38, "rev-vdW-DF2": -0.36, "RPBE": 0.22, "r²SCAN+rVV10 on a finer k-mesh": -0.41}, "agreement": "The slab's 3 methods with dispersion agree on the sign, and span 0.05 eV, or 12% of r²SCAN+rVV10's value. RPBE, without dispersion, has the opposite sign to r²SCAN+rVV10.", "zero_point_term_to_add_eV": {"r²SCAN+rVV10": 0.03}}], "rate_constants": {"about": "log₁₀ of rates in s⁻¹ over one saddle at one site, by harmonic transition-state theory. Each takes its method's energies, and r²SCAN+rVV10's quantum vibrations of the atoms that the zero-point terms cover, with those under 50 cm⁻¹ raised to that. The spread is that of the methods with dispersion. It isn't the whole error, since tunnelling, other paths, anharmonic motion and the other atoms' entropy are left out. None is given where a barrier is too low for the theory, or from a molecule that the method binds by under 3kT. They haven't been checked against measurements, and aren't rates of growth or etching.", "tables": [{"of": "From the gas over saddle 2. It's for a free site and an ideal gas at 1 Torr, and holds while adsorbed molecules mostly desorb again. None is given where they would mostly fill the site.", "rates": [{"celsius": 600, "log10_per_second": {"r²SCAN+rVV10": null, "HSE06-D3(BJ)": null, "rev-vdW-DF2": 4.8, "RPBE": 1.5}}]}, {"of": "From intermediate 1 over saddle 2.", "rates": [{"celsius": 25, "log10_per_second": {"r²SCAN+rVV10": 3.9, "HSE06-D3(BJ)": 3.3, "rev-vdW-DF2": 5.2, "RPBE": 3.5}, "spread_in_decades": 1.9}, {"celsius": 250, "log10_per_second": {"r²SCAN+rVV10": 7.7, "HSE06-D3(BJ)": 7.3, "rev-vdW-DF2": 8.4, "RPBE": 7.4}, "spread_in_decades": 1.1}, {"celsius": 600, "log10_per_second": {"r²SCAN+rVV10": 9.7, "HSE06-D3(BJ)": 9.5, "rev-vdW-DF2": 10.1, "RPBE": 9.5}, "spread_in_decades": 0.6}]}, {"of": "Backwards from intermediate 1 over saddle 1.", "rates": [{"celsius": 25, "log10_per_second": {"r²SCAN+rVV10": 6.0, "HSE06-D3(BJ)": 5.0, "rev-vdW-DF2": 6.9, "RPBE": 6.3}, "spread_in_decades": 1.9}, {"celsius": 250, "log10_per_second": {"r²SCAN+rVV10": 8.7, "HSE06-D3(BJ)": 8.2, "rev-vdW-DF2": 9.2, "RPBE": 8.8}, "spread_in_decades": 1.0}, {"celsius": 600, "log10_per_second": {"r²SCAN+rVV10": 10.2, "HSE06-D3(BJ)": 9.9, "rev-vdW-DF2": 10.5, "RPBE": 10.3}, "spread_in_decades": 0.6}]}]}, "states": {"about": "All of these are r²SCAN+rVV10's, unless a key names another method. An atom's number is its place in the cell, and a bonded neighbour is any atom within about 1.3 times the sum of the covalent radii, which at a saddle can be a mere contact. Energies count from the surface before the step, with any arriving gas far away. An imaginary wavenumber is from DFT's curvature along a direction that the optimiser's model gave, so its size is roughly a lower limit. Stiff vibrations are the harmonic ones above 1300 cm⁻¹, of the atoms around the reacting bonds alone. A slab's gap and edges are those of the whole thin slab at its k-points, surface states and underside included, so they aren't the material's own. Those points omit Γ, so they can overstate even the slab's gap, and serve only to compare states. Where a molecule has no bound empty level, its LUMO is a state of its box. The dipole is the whole cell's, and is positive where its positive end is on top. Bader's charges are from VASP's smooth valence density, in basins that critic2 found, and in tests lay up to 0.23 e from those of our DFT code (about 6% of Si's, and 10% of H's). ", "in_order": [{"state": "the surface before the step", "is": "a minimum", "stiff_vibrations_per_cm": [2216], "bonded_neighbours_Å": {"Ga55": "Cl61 2.20, As58 2.44, As46 2.47, As49 2.55", "As60": "Ga57 2.44, In52 2.56, In41 2.68"}, "bader_charges_e": {"Ga55": 0.94, "As60": -0.56}, "gap_eV": {"r²SCAN+rVV10": 1.65, "HSE06-D3(BJ)": 2.01}, "band_edges_from_the_vacuum_eV": {"r²SCAN+rVV10": {"highest_filled": -5.61, "lowest_empty": -3.96}, "HSE06-D3(BJ)": {"highest_filled": -5.77, "lowest_empty": -3.76}}, "dipole_e_Å": -0.19}, {"state": "the arriving gas", "is": "a molecule of HCl", "lengths_Å": {"Cl63–H64": 1.28}, "stiff_vibrations_per_cm": [2979], "bonded_neighbours_Å": {"Cl63": "H64 1.28", "H64": "Cl63 1.28"}, "bader_charges_e": {"Cl63": -0.3, "H64": 0.3}, "homo_lumo_gap_eV": {"r²SCAN+rVV10": 7.79, "HSE06-D3(BJ)": 8.3}}, {"state": "the adsorbed complex", "is": "a minimum off the path, the lowest that was found with the gas whole, which may lie at another site", "energy_eV": -0.81, "lengths_Å": {"Cl63–H64": 1.4, "Cl63–In52": 2.7, "H64–Cl61": 1.81}, "stiff_vibrations_per_cm": [1542, 2208], "bonded_neighbours_Å": {"In52": "As60 2.58, As37 2.59, As49 2.65, Cl63 2.70", "Cl61": "Ga55 2.30", "Cl63": "H64 1.40, In52 2.70", "H64": "Cl63 1.40"}, "bader_charges_e": {"In52": 0.86, "Cl61": -0.59, "Cl63": -0.46, "H64": 0.41, "sum over the atoms from the gas": -0.05}, "gap_eV": {"r²SCAN+rVV10": 1.66, "HSE06-D3(BJ)": 2.03}, "dipole_e_Å": -0.07, "other_bonds_since_the_reactants": "In52–Cl63 formed"}, {"state": "the path's start", "is": "a minimum", "energy_eV": -0.56, "lengths_Å": {"Ga55–Cl63": 4.53, "Cl63–H64": 1.34, "As60–H64": 2.31}, "other_bonds_since_the_reactants": "In53–Cl63 formed"}, {"state": "saddle 1", "is": "a saddle", "energy_eV": -0.48, "lengths_Å": {"Ga55–Cl63": 4.31, "Cl63–H64": 1.6, "As60–H64": 1.79}, "angles_deg": {"H64–Cl63–Ga55": 68}, "imaginary_wavenumber_per_cm": 411, "stiff_vibrations_per_cm": [2229], "bonded_neighbours_Å": {"Ga55": "Cl61 2.20, As58 2.42, As46 2.48, As49 2.55", "As60": "H64 1.79, Ga57 2.48, In52 2.56, In41 2.69", "Cl63": "H64 1.60, In53 2.69", "H64": "Cl63 1.60, As60 1.79"}, "bader_charges_e": {"Ga55": 0.94, "As60": -0.6, "Cl63": -0.53, "H64": 0.23, "sum over the atoms from the gas": -0.29}, "gap_eV": {"r²SCAN+rVV10": 1.63, "HSE06-D3(BJ)": 2.01}, "dipole_e_Å": -0.28, "other_bonds_since_the_reactants": "In53–Cl63 formed"}, {"state": "intermediate 1", "is": "a minimum", "energy_eV": -0.93, "lengths_Å": {"Ga55–Cl63": 4.67, "Cl63–H64": 3.15, "As60–H64": 1.51}, "stiff_vibrations_per_cm": [2208, 2231], "bonded_neighbours_Å": {"Ga55": "Cl61 2.20, As58 2.41, As46 2.48, As49 2.56", "As60": "H64 1.51, Ga57 2.48, In52 2.59, In41 2.71", "Cl63": "In53 2.43", "H64": "As60 1.51"}, "bader_charges_e": {"Ga55": 0.94, "As60": -0.32, "Cl63": -0.66, "H64": -0.13, "sum over the atoms from the gas": -0.79}, "gap_eV": {"r²SCAN+rVV10": 1.5, "HSE06-D3(BJ)": 1.88}, "dipole_e_Å": -0.39, "other_bonds_since_the_reactants": "In53–Cl63 formed"}, {"state": "saddle 2", "is": "a saddle", "energy_eV": -0.41, "lengths_Å": {"Ga55–Cl63": 2.71, "Cl63–H64": 2.61, "As60–H64": 1.5}, "angles_deg": {"H64–Cl63–Ga55": 87}, "stiff_vibrations_per_cm": [2166, 2222], "bonded_neighbours_Å": {"Ga55": "Cl61 2.18, Cl63 2.71, As58 2.40, As46 2.53", "As60": "H64 1.50, Ga57 2.45, In52 2.62, In41 2.72", "Cl63": "In53 2.58, Ga55 2.71", "H64": "As60 1.50"}, "bader_charges_e": {"Ga55": 1.02, "As60": -0.34, "Cl63": -0.67, "H64": -0.15, "sum over the atoms from the gas": -0.82}, "gap_eV": {"r²SCAN+rVV10": 1.6, "HSE06-D3(BJ)": 1.99}, "dipole_e_Å": -0.26, "other_bonds_since_the_reactants": "In53–Cl63 formed, and As49–Ga55 parted"}, {"state": "the path's end", "is": "a minimum", "energy_eV": -0.41, "lengths_Å": {"Ga55–Cl63": 2.51, "Cl63–H64": 2.59, "As60–H64": 1.5}, "stiff_vibrations_per_cm": [2160, 2227], "bonded_neighbours_Å": {"Ga55": "Cl61 2.19, Cl63 2.51, As58 2.41, As46 2.54", "As60": "H64 1.50, Ga57 2.44, In52 2.63, In41 2.72", "Cl63": "Ga55 2.51, In53 2.67", "H64": "As60 1.50"}, "bader_charges_e": {"Ga55": 1.05, "As60": -0.34, "Cl63": -0.66, "H64": -0.15, "sum over the atoms from the gas": -0.81}, "gap_eV": {"r²SCAN+rVV10": 1.61, "HSE06-D3(BJ)": 1.99}, "dipole_e_Å": -0.25, "other_bonds_since_the_reactants": "In53–Cl63 formed, and As49–Ga55 parted"}]}, "structures": {"about": "Positions in Å of the reacting groups and the atoms that hold them, with the vacuum along +z. The minima and saddles are r²SCAN+rVV10's. The slab is periodic in its plane, so two bonded atoms may be printed a cell apart.", "the path's start": "In41 3.46 1.06 12.64; As46 6.07 1.04 12.64; As49 9.27 2.35 14.42; In52 0.38 0.07 14.28; In53 3.64 4.96 14.41; Ga55 6.73 2.41 14.58; Ga57 3.84 -2.22 14.18; As58 6.15 4.73 15.01; As60 2.84 -0.13 14.98; Cl61 6.25 1.23 16.38; Cl63 2.69 3.14 16.49; H64 3.00 1.95 15.97", "saddle 1": "In41 3.46 1.09 12.56; As46 6.07 1.05 12.64; As49 9.27 2.41 14.42; In52 0.32 0.13 14.26; In53 3.59 4.82 14.52; Ga55 6.72 2.41 14.60; Ga57 3.91 -2.28 14.20; As58 6.14 4.72 15.03; As60 2.80 -0.15 14.86; Cl61 6.33 1.16 16.36; Cl63 2.76 2.90 16.22; H64 3.02 1.42 15.67", "saddle 2": "In41 3.47 1.12 12.54; As46 6.07 1.10 12.78; As49 9.40 2.65 14.66; In52 0.16 0.30 14.30; In53 3.65 4.95 14.50; Ga55 6.05 2.50 14.90; Ga57 3.91 -2.54 14.09; As58 6.20 4.89 15.03; As60 2.64 -0.50 14.55; Cl61 6.57 1.10 16.49; Cl63 3.54 2.77 15.87; H64 3.32 0.17 15.71", "the path's end": "In41 3.46 1.10 12.54; As46 6.06 1.10 12.79; As49 9.54 2.73 14.75; In52 0.14 0.33 14.31; In53 3.68 4.98 14.46; Ga55 5.98 2.48 14.92; Ga57 3.90 -2.55 14.09; As58 6.23 4.88 15.01; As60 2.61 -0.53 14.54; Cl61 6.70 1.10 16.45; Cl63 3.66 2.70 15.84; H64 3.30 0.14 15.70"}, "notes_on_the_results": {"doubts": ["One of the potential's lowest adsorbed complexes reacted as DFT relaxed it, by this step or another, so there may be a way with no barrier."]}, "run_times": ["search for the lowest product with the learned potential PET-MAD and D3(BJ), 2 runs (62 to 64 atoms): 103 to 122 s each on 16 vCPUs (AMD EPYC, Intel Xeon).", "r²SCAN+rVV10 relaxation in VASP, with the learned potential PET-MAD choosing the steps, 9 runs (60 to 64 atoms): 818 to 3,116 s each on 32 vCPUs (AMD EPYC).", "r²SCAN+rVV10 single point in VASP, after a rough start in RPBE, 20 runs (60 to 64 atoms): 924 to 9,253 s each on 32 vCPUs (AMD EPYC, Intel Xeon).", "r²SCAN+rVV10 relaxation of a molecule in VASP, with the learned potential PET-MAD choosing the steps (2 atoms): 57 s on 8 vCPUs (AMD EPYC).", "r²SCAN+rVV10 single point of a molecule in VASP, after a rough start in RPBE, 2 runs (2 atoms): 37 to 91 s each on 8 vCPUs (AMD EPYC).", "relaxations with the learned potential PET-MAD and D3(BJ) (62 atoms): 81 s on 8 vCPUs (AMD EPYC).", "search for the step's paths with the learned potential PET-MAD and D3(BJ) (64 atoms): 541 s on 16 vCPUs (Intel Xeon).", "starts for a second search with the learned potential PET-MAD and D3(BJ) (64 atoms): 176 s on 8 vCPUs (AMD EPYC).", "searches for saddles and their ends with a learned potential, and not DFT (64 atoms): 98 s on one shared H100.", "single points on a second search's paths with the learned potential PET-MAD and D3(BJ) (64 atoms): 27 s on 4 vCPUs (Intel Xeon).", "r²SCAN+rVV10 search for saddles and their ends in VASP, with the learned potential PET-MAD choosing the steps (64 atoms): 21,247 s on 32 vCPUs (Intel Xeon).", "rev-vdW-DF2 single point of a molecule in VASP, after a rough start in RPBE (2 atoms): 48 s on 8 vCPUs (AMD EPYC).", "RPBE single point of a molecule in VASP, after a rough start in RPBE (2 atoms): 26 s on 8 vCPUs (AMD EPYC).", "HSE06-D3(BJ) single point of a molecule in VASP, after a rough start in RPBE (2 atoms): 37 s on 8 vCPUs (AMD EPYC).", "rev-vdW-DF2 single point in VASP, after a rough start in RPBE, 6 runs (62 to 64 atoms): 847 to 1,433 s each on 32 vCPUs (AMD EPYC, Intel Xeon).", "RPBE single point in VASP, after a rough start in RPBE, 6 runs (62 to 64 atoms): 568 to 1,201 s each on 32 vCPUs (AMD EPYC, Intel Xeon).", "HSE06-D3(BJ) single point in VASP, after a rough start in RPBE, 6 runs (62 to 64 atoms): 6,954 to 9,685 s each on 32 vCPUs (AMD EPYC, Intel Xeon).", "a run of VASP that needed more memory, 6 runs (62 to 64 atoms): 1,371 to 3,260 s each on 32 vCPUs (AMD EPYC, Intel Xeon).", "r²SCAN+rVV10 force constants by finite differences in VASP, 6 runs (62 to 64 atoms): 10,548 to 58,749 s each on 32 vCPUs (AMD EPYC, Intel Xeon).", "r²SCAN+rVV10 force constants by finite differences in VASP (2 atoms): 359 s on 8 vCPUs (AMD EPYC)."]}